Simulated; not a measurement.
{"fragment": "Ru(EtCp)2", "formula": "RuC14H18", "covered_by": "H*, 16 in the cell, or 10.1 a nm²", "abbreviations": {"EtCp": "ethylcyclopentadienyl, C7H9"}, "face": "Ru(0001)", "about": "Part of a network of reactions for the thermal atomic layer deposition of Ru on itself. The slab was cut from the crystal at rev-vdW-DF2's lattice (a = 2.711, c = 4.276 Å), and is 6.4 Å thick, with its lowest 50% of atoms held. In rev-vdW-DF2's tests of this slab with Cl, CO and an adatom, a finer k-mesh than the energies' moved an energy of adsorption by up to 0.01 eV (0.5%), a wider cell (where the site was the same) by 0.01 eV (0.6%), and more held layers by 0.07 eV (3.3%), where the percentages are of those energies' mean size.", "method": "Plane-wave PAW DFT in our DFT code. rev-vdW-DF2 made the structures and vibrations, from starts that learned potentials proposed, and r²SCAN+rVV10, optB88-vdW and RPBE are single points on those structures. optB88-vdW is close kin to rev-vdW-DF2, so their agreement shows little. RPBE has no dispersion, so it binds large fragments too weakly, to the slab and to each other. A star marks what is adsorbed. Energies are electronic, with no zero-point energy unless they say so. PET-MAD ran with D3 dispersion. The slab is Ru100, with its lowest 50 atoms held, in a cell of 1.59 nm² by 27.5 Å, with a dipole correction. Its k-mesh is 2×2 shifted for structures and 3×3 shifted for energies, which are extrapolated from a Gaussian smearing of 0.2 eV. Each energy had a search for lower electronic states. rev-vdW-DF2's also tested for a magnet, and the other methods have spin only where it found one. In a bond or a structure the slab's atoms are marked (s) and the layer's (l), and z is from the slab's highest atom under the layer alone. Atoms count as bonded within 1.22 times the sum of their covalent radii plus 0.1 Å, and hollows of different stacking aren't told apart. Wavenumbers are with the slab held still, so by the reduced mass the stretch of a bond to one of its atoms is too low, by up to about half where that atom is much the lighter. The layer is held still too, so the stretch of a heavy atom's bond to one of its light atoms can be several times too low. The layer's copies are spectators, and whatever the equation names is added to them. Every structure has that same count, which stay whole on the slab but are arranged anew, and its energy is taken against the layer alone, as its own search arranged it, which needn't be the lowest way. What is added can squeeze the spectators into the rest of a small cell, which can cost more than on a wide face at this coverage. Only a metal atom that is added, bare or in a complex, may bond to spectators, and not if one of its ligands is their like. Any other bond to one counts as another species, and so as another step. Whether such a layer would form, or last at a process's temperature, isn't tested here.", "the_layer_alone_in_rev-vdW-DF2": {"copies_by_their_bonds": {"H to 3 Ru": 16}}, "known_errors": ["Against 9 binding energies of H, O and small molecules on Ru, Rh and Ir, derived from measurements, the mean absolute error was 0.33 eV (29% of the mean size) in rev-vdW-DF2, 0.49 (43%) in r²SCAN+rVV10, 0.33 (29%) in optB88-vdW and 0.29 (25%) in RPBE. In rev-vdW-DF2, all of them were too strong. RPBE's error is mostly that of NH₃ and two alkanes, which it binds too weakly or not at all. In rev-vdW-DF2, 7 differences between them of over 0.2 eV (0.61 on average) were 25% off, and 100% had the right sign. So rev-vdW-DF2 missed our pass mark (0.2 eV and 25%, with differences under 50% off and 85% right in sign). Trends between faces are barely tested. No measured case had a halogen, a precursor or a large ligand, or was on Mo or a compound.", "In all 26 whole reactions that were checked against tabulated enthalpies (of metal halides, carbonyls and RuO₄), all four methods put the way from the gaseous precursor to the film too far uphill, by a mean 1.6 to 1.9 eV a molecule (47% to 57% of the mean size). Their spread doesn't show this error, and how it's shared among the steps is unknown.", "That check is of clean faces. Among spectators only two values were checked, water's binding among O on Ru and CO's barrier to burning among O on Rh (with 0.44 of a layer, against the measured 0.5), and the mean absolute error was 0.18 eV (20% of the mean size) in rev-vdW-DF2, 0.33 (37%) in r²SCAN+rVV10, 0.18 (21%) in optB88-vdW and 0.27 (30%) in RPBE. These are too few for a pass.", "A lower arrangement may exist. A fragment that is no step's reactant has seldom had such a start.", "Of 161 random states and tops on covered faces, a search twice as long from another seed found one lower by over 0.1 eV for 29 (18%), by 1.12 eV at most, and only a higher one for 25. It found one for 1 of the 2 that had none.", "In 14 random cases with no spin in the narrower cells, VASP's r²SCAN+rVV10 gave the saddles' heights over their two ends within 0.008 eV of this program's on average (1.0% of their mean size), and 0.04 eV at worst."], "search": "The learned potential PET-MAD relaxed 56 starts, and then 32 changes to the lowest. The starts brought the free molecule down onto the layer or into a hole in it, or took its poses from the clean face, so a lower form may lie behind a barrier. Another learned potential relaxed the lowest again. DFT relaxed 6 of the proposed structures.", "reaction": "Ru(EtCp)2(g) → Ru(EtCp)2*", "its_energy_eV": {"covered": {"rev-vdW-DF2": -1.25, "r²SCAN+rVV10": -1.61, "optB88-vdW": -1.28, "RPBE": 0.81, "range": "2.42 eV, 196% of their mean size (0.36 eV without RPBE)", "signs": "differ, but only by RPBE's"}, "clean": {"rev-vdW-DF2": -1.45, "r²SCAN+rVV10": -1.83, "optB88-vdW": -1.45, "RPBE": 0.58}}, "rise_from_the_clean_face_eV": {"rev-vdW-DF2": 0.2, "r²SCAN+rVV10": 0.22, "optB88-vdW": 0.17, "RPBE": 0.24, "range": "0.07 eV, 34% of their mean size (0.05 eV without RPBE)", "signs": "agree"}, "in_rev-vdW-DF2": {"bonded": "C to 1 Ru (×3); H to 1 Ru", "bonded_on_the_clean_face": "C to 1 Ru (×3); H to 1 Ru", "bonds_to_the_slab_Å": {"C28–Ru(s)": [2.38], "C30–Ru(s)": [2.37], "H31–Ru(s)": [1.98], "C32–Ru(s)": [2.41]}, "own_bonds_Å": {"C2–C6": 1.53, "Ru1–C9": 2.2, "C6–C9": 1.5, "Ru1–C10": 2.18, "C9–C10": 1.44, "Ru1–C12": 2.17, "C10–C12": 1.43, "Ru1–C14": 2.17, "C12–C14": 1.44, "Ru1–C16": 2.18, "C9–C16": 1.44, "C14–C16": 1.43, "C18–C22": 1.52, "Ru1–C25": 2.21, "C22–C25": 1.5, "Ru1–C26": 2.19, "C25–C26": 1.43, "Ru1–C28": 2.19, "C26–C28": 1.45, "Ru1–C30": 2.23, "C28–C30": 1.49, "C30–H31": 1.15, "Ru1–C32": 2.2, "C25–C32": 1.45, "C30–C32": 1.48}, "bader_charge_e": 0.06, "bader_charges_e": {"Ru1": 0.64, "C2": 0.03, "C6": 0.07, "C9": -0.08, "C10": -0.11, "C12": -0.1, "C14": -0.1, "C16": -0.11, "C18": 0.03, "C22": 0.06, "C25": -0.07, "C26": -0.11, "C28": -0.21, "C30": -0.25, "C32": -0.21}, "work_function_eV": {"the_layer_alone": 5.28, "with_it": 3.96}, "wavenumbers_cm-1": "24 38 40 56 62 76 84 93 101 130 142 180 192 227 236 254 278 339 364 373 392 407 428 439 460 520 542 579 593 605 618 723 743 764 766 770 809 812 819 834 850 854 877 890 896 903 968 976 1006 1012 1031 1038 1041 1044 1049 1055 1060 1131 1142 1191 1214 1227 1241 1247 1271 1290 1299 1343 1348 1359 1363 1366 1381 1396 1422 1430 1437 1446 1449 1455 1455 2480 2803 2909 2935 2937 2938 2948 2996 3001 3017 3019 3078 3091 3124 3131 3141 3142 3149", "to_the_nearest_spectators_Å": ["H24–H(l) 2.61", "H4–H(l) 2.67", "H20–H(l) 2.71"], "structure_Å": "Ru1 0.00 0.00 4.10; C2 -3.87 0.36 3.92; H3 -3.35 -0.20 3.13; H4 -4.75 0.82 3.46; H5 -4.22 -0.36 4.67; C6 -2.97 1.43 4.54; H7 -2.70 2.18 3.77; H8 -3.53 1.98 5.31; C9 -1.71 0.89 5.16; C10 -1.47 -0.44 5.65; H11 -2.17 -1.27 5.59; C12 -0.15 -0.50 6.20; H13 0.31 -1.38 6.65; C14 0.44 0.80 6.07; H15 1.44 1.09 6.40; C16 -0.52 1.65 5.43; H17 -0.37 2.70 5.16; C18 2.81 -2.87 4.31; H19 3.07 -3.88 4.64; H20 3.66 -2.48 3.73; H21 2.68 -2.23 5.19; C22 1.54 -2.90 3.46; H23 0.72 -3.40 3.99; H24 1.73 -3.53 2.56; C25 1.08 -1.56 2.97; C26 1.83 -0.34 2.93; H27 2.85 -0.21 3.29; C28 1.04 0.69 2.30; H29 1.26 1.76 2.32; C30 -0.25 0.09 1.89; H31 -1.22 0.70 1.92; C32 -0.20 -1.32 2.35; H33 -1.06 -1.99 2.40; Ru(s) 1.29 0.79 -0.06; Ru(s) -1.43 0.78 -0.05; Ru(s) -0.08 -1.58 -0.05; H(l) -0.06 -4.65 1.03; H(l) -5.49 -0.01 1.03; H(l) 3.95 -2.36 1.04"}, "run_times": ["a search for a fragment's layers with the learned potential PET-MAD (138 atoms): 2,236 s on 16 vCPUs (AMD EPYC).", "anneals by molecular dynamics, and relaxations with a learned potential, and not DFT (116 atoms): 110 s on one shared H100.", "relaxations with a learned potential, and not DFT, 2 runs (116 to 149 atoms): 1 to 2 s each on one shared H100.", "rev-vdW-DF2 relaxation of a slab in our DFT code, 11 runs (116 to 149 atoms): 65 to 1,033 s each on 16 vCPUs (AMD EPYC, Intel Xeon).", "rev-vdW-DF2 single point on a slab in our DFT code, with a search for lower electronic states, 4 runs (116 to 149 atoms): 39 to 880 s each on 16 vCPUs (AMD EPYC).", "a search for a fragment's poses with the learned potential PET-MAD (133 atoms): 593 s on 16 vCPUs (AMD EPYC).", "a search for a fragment's poses among spectators with the learned potential PET-MAD, 2 runs (149 atoms): 368 to 408 s each on 16 vCPUs (AMD EPYC).", "r²SCAN+rVV10 single point on a slab in our DFT code, with a search for lower electronic states, 2 runs (116 to 149 atoms): 326 to 616 s each on 16 vCPUs (AMD EPYC).", "optB88-vdW single point on a slab in our DFT code, with a search for lower electronic states, 2 runs (116 to 149 atoms): 128 to 138 s each on 16 vCPUs (AMD EPYC).", "RPBE single point on a slab in our DFT code, with a search for lower electronic states, 2 runs (116 to 149 atoms): 71 to 135 s each on 16 vCPUs (AMD EPYC).", "rev-vdW-DF2 force constants of an adsorbate by finite differences in our DFT code, 6 runs (149 atoms): 1,031 to 1,791 s each on 16 vCPUs (AMD EPYC)."]}